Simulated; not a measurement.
{"formula": "Hg3USe2Cl6", "space_group": "C2/m", "property": "orbital make-up of the electronic states", "method": {"name": "r²SCAN+rVV10, with Löwdin's projections of the states", "program": "our DFT code", "known_error": "In our tests on 61 crystals, our DFT code and VASP agreed within 0.05 eV on a centre and 1 point on a share nine times in ten, but another choice of orbitals often changes a share by 10 to 60% of itself, and typically moves a centre by 0.1 eV, or by 0.3 for an early metal's d and 0.7 for a metal's p."}, "notes": ["Our DFT code projects the states on free atoms' orbitals, made orthogonal by Löwdin's method, and our own script averages over energy, so counts and shares are approximate.", "A shell's centre is the mean energy of the middle 80% of its filled states, over all its element's atoms, and its marks are the means around their 10% and 90% points. Its count includes its share of the bonds, so a formally empty shell has one too.", "Energies are from the valence-band top, and states are counted down to −12 eV, or −17 for Hg 5d, U 6d, Se 4p and Cl 3p. A shell may have gaps between its marks, so its centre is a mean and needn't be a level. Weight in a distant band can pull a mark far out, and the centre too.", "In reality the 5f states of U are much changed by spin–orbit coupling and by correlation, which are left out, so their figures are only a rough guide.", "The shares of the highest filled and the lowest empty state are means over any states that are degenerate with them. Those within 0.3 eV can differ, since a flatter band nearby can outweigh that state.", "The rest of the states lies in shells that aren't named, such as most elements' outer s, or in no orbital, as between the atoms. At the lowest empty state it is so large that the named shells are a poor description. Most metals' empty p shells aren't projected on, so their neighbours' counts and shares take in part of that weight.", "The d shell of U is wide enough to take in part of the neighbours' states, so its weight in the filled states can be too high.", "These states are calculated without spin–orbit coupling, which would split Hg 5d and Se 4p.", "The remaining notes are on the crystal's structure and ground state.", "A partly filled 5f shell has several states in r²SCAN, and a calculation can end in one that is up to 0.1 eV per atom above the lowest, with another gap and another ranking of the magnetic orders.", "The ground state's moments on uranium are the spins alone, without the orbital moments that spin–orbit coupling brings. The real moments on uranium, and their order, may be quite different, or they may vanish.", "r²SCAN puts the filled 5f levels of uranium too high and the empty ones too low, so the real gap may be much wider than r²SCAN's, as it was by 1.5 to 2 eV in our tests of three dioxides.", "With spin–orbit coupling a gap in r²SCAN+rVV10 is usually too narrow, so it needn't be nearer the real one than the gap without.", "r²SCAN+rVV10 can choose the wrong magnetic order, or give one to a crystal that really has none."], "caution": "The crystal's structure or ground state is in some doubt; see the notes after the results.", "values": {"filled_shells": {"Hg 5d": {"electrons_per_atom": 9.9, "centre_eV": -7.03, "lower_mark_eV": -7.8, "upper_mark_eV": -6.3}, "U 6d": {"electrons_per_atom": 2.2, "centre_eV": null, "lower_mark_eV": null, "upper_mark_eV": -2.9}, "U 5f": {"electrons_per_atom": 2.8, "centre_eV": -0.93, "lower_mark_eV": -3.2, "upper_mark_eV": 0.0}, "Se 4p": {"electrons_per_atom": 4.6, "centre_eV": -3.26, "lower_mark_eV": null, "upper_mark_eV": -1.7}, "Cl 3p": {"electrons_per_atom": 5.4, "centre_eV": -3.28, "lower_mark_eV": -4.6, "upper_mark_eV": -2.2}}, "shares_within_0.3_eV_of_the_valence_band_top_percent": {"U 5f": 91, "Cl 3p": 8, "the rest": 1}, "shares_within_0.3_eV_of_the_conduction_band_bottom_percent": {"U 5f": 51, "Se 4p": 16, "Cl 3p": 8, "Hg 5d": 2, "the rest": 23}, "shares_of_the_highest_filled_state_percent": {"U 5f": 88, "Cl 3p": 11}, "shares_of_the_lowest_empty_state_percent": {"Se 4p": 43, "Hg 5d": 5, "Cl 3p": 2, "the rest": 50}, "other_spins_edge_below_the_valence_band_top_eV": 1.47, "other_spins_edge_above_the_conduction_band_bottom_eV": 0.0, "top_and_bottom_have_opposite_spins": false}, "structure": {"cell": {"a": 15.376, "b": 7.556, "c": 6.51, "beta": 114.54}, "sites": [["Hg", "2a", 0, 0, 0], ["Hg", "4e", 0.25, 0.25, 0], ["U", "2d", 0, 0.5, 0.5], ["Se", "4i", 0.1805, 0, 0.1453], ["Cl", "4i", 0.4047, 0, 0.0506], ["Cl", "8j", 0.1131, 0.2492, 0.4827]], "relaxed_in": "r²SCAN+rVV10", "starting_structure": "a calculated one from the Alexandria database"}, "ground_state": {"method": "r²SCAN+rVV10", "program": "our DFT code", "energy_above_hull_meV_per_atom": 56, "magnetic_order": "ferromagnetic", "kind_of_order_is_decided_in_this_method": false}, "notes_on_the_results": {"notes": ["Part of U 6d lies far down, among the s bands, which pull its lower mark down to −15.6 eV, and can pull its centre too, which comes out at −6.34 eV, so neither is given as a value.", "Part of Se 4p lies far down, among the s bands, which pull its lower mark down to −7.1 eV, so that isn't given as a value.", "The remaining notes are on the crystal's structure and ground state.", "The magnetic order is undecided, since the lowest states are too close to rank with confidence."]}, "run_times": {"this_property": ["Our DFT code, r²SCAN+rVV10 single point with density of states (12 atoms, 5×5×5 k-mesh, 810-point k-mesh for the density of states, spin-polarised): 11 min on 16 vCPUs (Intel Xeon)."]}}